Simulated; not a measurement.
{"formula": "TlZnInBr4", "space_group": "P2_1/m", "property": "Bader charges", "method": {"name": "r²SCAN+rVV10, with Bader's analysis of the density", "program": "our DFT code", "known_error": "In our tests on over 100 crystals, our DFT code's and VASP's mean charges of an element differed by 0.01 e in the median, and by about 0.3 e at most, in perchlorates, where our DFT code's match a calculation with all the electrons."}, "notes": ["A Bader charge is not an oxidation state: in a salt it's usually smaller, and in an alloy it also counts how the atoms share the space.", "Our own script averages the atoms' charges, and gives any maximum of the density on a bond between two like atoms of a non-metal or metalloid to those atoms.", "The values leave out spin–orbit coupling.", "The remaining notes are on the crystal's structure and ground state.", "Without spin–orbit coupling, the gap in r²SCAN+rVV10 of a halide of Tl or Pb is typically about 10% too narrow.", "With spin–orbit coupling a gap in r²SCAN+rVV10 is usually too narrow, so it needn't be nearer the real one than the gap without."], "values": {"mean_charges_e": {"Tl": 0.71, "Zn": 0.99, "In": 0.77, "Br": -0.62}, "mean_basin_volumes_Å3": {"Tl": 31.1, "Zn": 13.1, "In": 31.2, "Br": 36.3}}, "structure": {"cell": {"a": 6.914, "b": 7.256, "c": 9.336, "beta": 109.62}, "sites": [["Tl", "2e", 0.1979, 0.25, 0.0363], ["Zn", "2e", 0.7965, 0.25, 0.2167], ["In", "2e", 0.2833, 0.25, 0.5795], ["Br", "2e", 0.5691, 0.25, 0.3598], ["Br", "2e", 0.6283, 0.25, 0.9458], ["Br", "4f", -0.0295, 0.0075, 0.7121]], "relaxed_in": "r²SCAN+rVV10", "starting_structure": "a calculated one from the Alexandria database"}, "ground_state": {"method": "r²SCAN+rVV10", "program": "our DFT code", "energy_above_hull_meV_per_atom": 4, "magnetic_order": "none"}, "run_times": {"this_property": ["Our DFT code, r²SCAN+rVV10 single point with Bader charges (14 atoms, 90 k-points): 15 s on 16 vCPUs (AMD EPYC)."]}}